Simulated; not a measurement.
{"formula": "SrVRuAs2", "space_group": "I-4m2", "property": "plasma frequency and Fermi velocity", "method": {"name": "r²SCAN", "program": "The DFT code and BoltzTraP2 26.3.1", "known_error": "In our tests on 28 metals, its plasma frequencies missed the measured ones by 13% in the median and were mostly too high, most of all in the magnets Fe and FeSn, at 1.7 and 2.6 times the measured."}, "notes": ["BoltzTraP2 interpolated the bands from 845 irreducible k-points. The sums over the Fermi surface are at 300 K, without spin–orbit coupling, averaged over magnetic domains. The plasma frequency is Drude's, unscreened. All electrons are taken to have one mean free path λ, which isn't calculated. Correlations that make electrons heavier are left out.", "These are the figures of the magnetic order that is given, and can change much with that order.", "The remaining notes are on the crystal's structure and ground state.", "r²SCAN can give a metal moments that are too large, or that the real one lacks, and can choose the wrong order."], "caution": "The crystal's structure or ground state is in some doubt; see the notes after the results.", "structure": {"cell": {"a": 3.957, "c": 12.962}, "sites": [["Sr", "2a", 0, 0, 0], ["V", "2c", 0, 0.5, 0.25], ["Ru", "2d", 0, 0.5, 0.75], ["As", "4e", 0, 0, 0.365]], "relaxed_in": "r²SCAN", "starting_structure": "a calculated one from the Alexandria database"}, "values": {"plasma_frequency_eV": 2.21, "rms_fermi_velocity_1e5_m_per_s": 3.39, "resistivity_times_mean_free_path_1e-16_ohm_m2": 36.0, "lowest_plasma_frequency_eV": 1.28, "highest_plasma_frequency_eV": 2.56, "resistivity_times_mean_free_path_along_best_axis_1e-16_ohm_m2": 27.5, "resistivity_times_mean_free_path_along_worst_axis_1e-16_ohm_m2": 95.1}, "ground_state": {"method": "r²SCAN", "program": "dft", "energy_above_hull_meV_per_atom": 57, "magnetic_order": "antiferromagnetic"}, "notes_on_the_results": {"notes": ["The plasma frequency is 2.56 eV in the ab plane and 1.28 along c, with a root mean square of 2.21. On their own k-mesh, these sums have 0.33 states per eV and atom at the Fermi level.", "The resistivity times λ is 27.5 × 10⁻¹⁶ Ω m² in the ab plane and 95.1 along c, with a harmonic mean of 36.0.", "The remaining notes are on the crystal's structure and ground state.", "In its magnetic order, a distortion strains the crystal by up to 0.8%, which is averaged out in the structure that is given."]}, "run_times": {"this_property": ["r²SCAN single point with band energies, 6 runs (10 atoms, 540 k-points, spin-polarised): from 61 s (bands at 422 k-points) to 95 s (bands at 300 k-points) on 16 vCPUs (AMD EPYC), summing to 7.4 min.", "BoltzTraP2, band interpolation and Boltzmann transport, 3 runs (10 atoms, 12 bands): from 5 s (111 irreducible k-points) to 9 s (845 irreducible k-points) on 4 vCPUs (AMD EPYC), summing to 19 s.", "Together these used 2.0 vCPU-hours."]}}